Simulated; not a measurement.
{"fragment": "MoF4", "formula": "MoF4", "face": "hexagonal MoSi₂(10-11)", "about": "Part of a network of reactions for the thermal atomic layer deposition of MoSi2 on itself. The slab was cut from the crystal at rev-vdW-DF2's lattice (a = 4.612, c = 6.600 Å), and is 6.8 Å thick, with its lowest 45% of atoms held and Si outermost. In rev-vdW-DF2 it had the lowest surface energy, by only 0.7%, of 24 endings of 6 low-index faces that aren't polar, each in its smallest cell, at chemical potentials midway between those of the film's equilibria with its two neighbouring solids. In rev-vdW-DF2's tests of this slab with Cl, CO and an adatom, a finer k-mesh than the energies' moved an energy of adsorption by up to 0.02 eV (1.5%), a wider cell (where the site was the same) by 0.02 eV (1.3%), and more held layers by 0.03 eV (2.0%), where the percentages are of those energies' mean size. The solid MoSi2 of a cycle's reactions is the usual form, against which this one's static energy is +0.028 eV an atom in rev-vdW-DF2. The film is taken to be this form of the crystal, though it may grow in another, or be amorphous.", "method": "Plane-wave PAW DFT. rev-vdW-DF2 made the structures and vibrations, from starts that learned potentials proposed, and r²SCAN+rVV10, optB88-vdW and RPBE are single points on those structures. optB88-vdW is close kin to rev-vdW-DF2, so their agreement shows little, and RPBE has no dispersion, so it binds large fragments too weakly. A star marks what is adsorbed. Each fragment is alone in its cell on a clean face, where a film that grows is crowded and rough. Energies are electronic, with no zero-point energy unless they say so. The slab is Mo18Si42, with its lowest 27 atoms held, in a cell of 1.07 nm² by 22.5 Å, with a dipole correction. Its k-mesh is 2×2 shifted for structures and 3×3 for energies, which are extrapolated from a Gaussian smearing of 0.2 eV. Each energy had a search for lower electronic states. rev-vdW-DF2's also tested for a magnet, and the other methods have spin only where it found one. Free molecules and solids were relaxed in rev-vdW-DF2 too, in cells and meshes of their own, and each method has one cutoff for them and the slab. Atoms count as bonded within 1.22 times the sum of their covalent radii plus 0.1 Å, and hollows of different stacking aren't told apart. Wavenumbers are with the slab held still, so by the reduced mass the stretch of a bond to one of its atoms is too low, by up to about half where that atom is much the lighter.", "search": "The learned potential PET-MAD relaxed 112 starts, which were made by docking it at random sites. It then tried 96 changes to the lowest. Another learned potential relaxed 144 more starts. DFT relaxed 4 of the proposed structures.", "known_errors": ["Against 9 binding energies of H, O and small molecules on Ru, Rh and Ir, derived from measurements, the mean absolute error was 0.33 eV (29% of the mean size) in rev-vdW-DF2, 0.49 (43%) in r²SCAN+rVV10, 0.33 (29%) in optB88-vdW and 0.29 (25%) in RPBE. In rev-vdW-DF2, all of them were too strong. RPBE's error is mostly that of NH₃ and two alkanes, which it binds too weakly or not at all. In rev-vdW-DF2, 7 differences between them of over 0.2 eV (0.61 on average) were 25% off, and 100% had the right sign. So rev-vdW-DF2 missed our pass mark (0.2 eV and 25%, with differences under 50% off and 85% right in sign). Trends between faces are barely tested. No measured case had a halogen, a precursor or a large ligand, or was on Mo or a compound.", "In all 26 whole reactions that were checked against tabulated enthalpies (of metal halides, carbonyls and RuO₄), all four methods put the way from the gaseous precursor to the film too far uphill, by a mean 1.6 to 1.9 eV a molecule (47% to 57% of the mean size). Their spread doesn't show this error, and how it's shared among the steps is unknown.", "A random 75 early fragments were searched again, about three times as hard and from another seed. In rev-vdW-DF2 that found a state over 0.1 eV lower (3% of a mean formation energy) in 6 of them, by at most 0.8 eV. The larger ones among them had had about 50 to 65 starts on PET-MAD, where later ones have 112."], "first_starts_that_became_something_else_on_PET-MAD": {"MoF3* + F*": 28, "MoF2* + 2 F*": 17, "MoF* + 3 F*": 2}, "adsorption_energy_eV": {"reaction": "MoF4(g) → MoF4*", "unpaired_electrons_in_the_gas": 2, "rev-vdW-DF2": -2.69, "r²SCAN+rVV10": -2.82, "optB88-vdW": -2.72, "RPBE": -1.17, "range": "1.65 eV, 70% of their mean size (0.13 eV without RPBE)", "signs": "agree"}, "formation_energy_eV": {"reaction": "Mo(solid) + 4 HF(g) → MoF4* + 2 H2(g)", "rev-vdW-DF2": -2.32, "r²SCAN+rVV10": -2.83, "optB88-vdW": -2.74, "RPBE": -1.2, "range": "1.63 eV, 72% of their mean size (0.51 eV without RPBE)", "signs": "agree"}, "desorption": {"about": "Whole, by detailed balance with an ideal gas, assuming that every collision sticks with no barrier, on 15 sites a nm². It may react sooner. The adsorbate's atoms vibrate harmonically on a rigid slab, with imaginary modes and those under 50 cm⁻¹ raised to that, which understates the entropy of what is loosely bound.", "°C": [200, 300, 400], "rev-vdW-DF2_zero_point_change_on_adsorbing_eV": 0.06, "free_energy_of_adsorption_at_10_Pa_eV": {"rev-vdW-DF2": [-1.12, -0.81, -0.5], "r²SCAN+rVV10": [-1.26, -0.94, -0.63], "optB88-vdW": [-1.15, -0.84, -0.53], "RPBE": [0.4, 0.71, 1.02]}, "log10_rate_constant_per_s": {"rev-vdW-DF2": [-8.2, -3.4, 0.0], "r²SCAN+rVV10": [-9.6, -4.5, -1.0], "optB88-vdW": [-8.5, -3.6, -0.2], "RPBE": [8.0, 10.0, 11.4], "range": [17.6, 14.5, 12.4], "range_without_RPBE": [1.4, 1.1, 1.0]}}, "in_rev-vdW-DF2": {"bonded": "Mo to 2 Mo and 1 Si; F to 1 Si (×3)", "bonds_to_the_slab_Å": {"Mo1–Mo(s)": [2.4, 3.16], "Mo1–Si(s)": [2.77], "F3–Si(s)": [1.75], "F4–Si(s)": [1.74], "F5–Si(s)": [1.74]}, "own_bonds_Å": {"Mo1–F2": 1.88, "Mo1–F3": 2.26, "Mo1–F4": 2.13, "Mo1–F5": 2.2}, "bader_charge_e": -1.82, "bader_charges_e": {"Mo1": 1.29, "F2": -0.59, "F3": -0.85, "F4": -0.83, "F5": -0.83}, "work_function_eV": {"clean": 5.07, "with_it": 5.27}, "d_band_centre_of_the_bonded_atoms_when_clean_eV": -0.19, "largest_move_of_a_slab_atom_Å": 0.98, "wavenumbers_cm-1": "67 113 134 147 172 198 208 224 247 311 327 402 441 478 615", "poses_and_their_eV_above_it_on_the_structures_mesh": [["Mo to 2 Mo and 1 Si; F to 1 Si (×3)", 0.0], ["Mo to 2 Mo and 3 Si; F to 1 Mo; F to 1 Si (×2)", 0.11], ["Mo to 1 Mo and 4 Si; F to 1 Si", 0.13], ["Mo to 1 Mo and 4 Si; F to 1 Si (×2)", 0.17]], "structure_Å": "Mo1 0.00 0.00 0.89; F2 0.07 1.13 2.39; F3 -0.65 -2.16 1.04; F4 -2.06 -0.09 1.44; F5 2.11 0.55 1.14; Mo(s) 1.13 -1.54 -1.63; Mo(s) -0.29 1.24 -1.14; Si(s) 2.27 0.53 -0.59; Si(s) -1.09 -2.83 -0.53; Si(s) -3.28 -0.34 0.24"}, "notes_on_the_results": {"doubts": ["It moves an atom of the slab by 0.98 Å, so it doesn't simply lie on the face as that was cut."]}, "run_times": ["a search for a fragment's poses with the learned potential PET-MAD (65 atoms): 434 s on 16 vCPUs (AMD EPYC).", "relaxations with a learned potential, and not DFT (65 atoms): 27 s on one shared H100.", "rev-vdW-DF2 relaxation of a slab, 5 runs (60 to 65 atoms): 35 to 266 s each on 16 vCPUs (AMD EPYC, Intel Xeon).", "rev-vdW-DF2 single point on a slab, with a search for lower electronic states, 3 runs (60 to 65 atoms): 17 to 202 s each on 16 vCPUs (AMD EPYC).", "r²SCAN+rVV10 single point on a slab, with a search for lower electronic states, 2 runs (60 to 65 atoms): 61 to 285 s each on 16 vCPUs (AMD EPYC, Intel Xeon).", "optB88-vdW single point on a slab, with a search for lower electronic states, 2 runs (60 to 65 atoms): 38 to 101 s each on 16 vCPUs (Intel Xeon).", "RPBE single point on a slab, with a search for lower electronic states, 2 runs (60 to 65 atoms): 34 to 58 s each on 16 vCPUs (Intel Xeon).", "rev-vdW-DF2 force constants of an adsorbate by finite differences in the DFT code (65 atoms): 362 s on 16 vCPUs (Intel Xeon)."]}